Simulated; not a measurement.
{"formula": "PtO2", "space_group": "P-3m1", "property": "quasiparticle band gap", "method": {"name": "G₀W₀ from r²SCAN, without phonons or spin–orbit coupling, but for the values that name the coupling", "program": "dft", "known_error": "In our tests on nine compounds of Fe, Co, Ni, Ru or Pt without moments, whose gaps are under 3 eV, G₀W₀ from r²SCAN missed the measured gap by 0.25 eV on average, and was usually too wide."}, "notes": ["For the gap with spin–orbit coupling, each band edge is moved as the coupling moves it in r²SCAN.", "Excitons absorb light below this gap: by some tens of meV in a covalent semiconductor, by up to several tenths of an eV in an oxide, and by 1 to 4 eV where molecular ions or separate groups, such as NO₂⁻ or VO₄³⁻, hold them.", "The DFT code gives the quasiparticle levels, and our own scripts extrapolate them in plane waves and k-points and interpolate them onto a denser mesh of k-points.", "Coordinates of k are in the reciprocal axes of the conventional cell.", "The remaining notes are on the crystal's structure and ground state.", "A real form can lie above another if it is made at high pressure or temperature. DFT can also misrank two forms, as r²SCAN puts rutile above anatase, and hcp Co above bcc."], "structure": {"cell": {"a": 3.122, "c": 4.024}, "sites": [["Pt", "1a", 0, 0, 0], ["O", "2d", "1/3", "2/3", 0.2308]], "relaxed_in": "r²SCAN+rVV10", "starting_structure": "a calculated one from the Materials Project"}, "values": {"band_gap_eV": 2.75, "gap_type": "indirect", "valence_top_at": "near k = (0, 0.15, 0.47)", "conduction_bottom_at": "near k = (0, 0.35, 0.32)", "least_direct_gap_eV": 3.35, "least_direct_gap_at": "near k = (0, 0.28, 0.32)", "numerical_error_eV": 0.06, "quasiparticle_weight_at_valence_top": 0.74, "quasiparticle_weight_at_conduction_bottom": 0.76, "gap_between_the_same_states_in_r²SCAN_eV": 1.68, "gap_between_the_same_states_with_bare_exchange_eV": 10.7, "band_gap_with_spin_orbit_eV": 2.79, "least_direct_gap_with_spin_orbit_eV": 3.32}, "measured": ["Measured on PtO2 (P-3m1): band gap 1.8 eV (nanostructure, quoted from Jin et al.).", "Measured on PtO2 (P-3m1): band gap 1.3 eV (film, optical)."], "ground_state": {"method": "r²SCAN+rVV10", "program": "dft", "energy_above_hull_meV_per_atom": 69, "band_gap_eV": 1.67, "band_gap_with_spin_orbit_eV": 1.7, "magnetic_order": "none"}, "notes_on_the_results": {"notes": ["G₀W₀ starts from r²SCAN without rVV10, whose gap on this structure is 1.68 eV.", "On 288 k-points, with the screening and the empty bands cut off at 100 eV, G₀W₀'s gap is an unconverged 2.69 eV. Extrapolating the mesh, from 144 and 288 points, changes that by −0.02 eV. Extrapolating the basis, by runs with harder PAW files and cutoffs of up to 600 eV on a coarser mesh, changes it by +0.08 eV. An edge lies between the mesh's points, where the correction is interpolated. The numerical error is about ±0.06 eV, mostly from the basis.", "The remaining notes are on the crystal's structure and ground state.", "The crystal lies 69 meV per atom above another structure of this formula, a measured one (COD 1530633) in space group Pnnm."]}, "run_times": {"this_property": ["G₀W₀@r²SCAN quasiparticle energies with their ground state, 6 runs (3 atoms): from 9 s (18 k-points, 92 bands, 100 eV screening cutoff) to 44 s (18 k-points, 1,149 bands, 600 eV screening cutoff) on 4 vCPUs (Intel Xeon), summing to 2.0 min.", "r²SCAN+rVV10 single point with band energies, 2 runs (3 atoms, 288 k-points): 5 s (bands at 5 k-points) and 7 s (bands at 48 k-points) on 4 vCPUs (Intel Xeon).", "r²SCAN single point, 2 runs (3 atoms): 4 s (288 k-points) and 7 s (1,152 k-points) on 4 vCPUs (AMD EPYC).", "r²SCAN single point with band energies, 3 runs (3 atoms, 288 k-points): from 4 s (bands at 30 k-points) to 5 s (bands at 80 k-points) on 4 vCPUs (AMD EPYC), summing to 14 s.", "r²SCAN+SOC single point with band energies (3 atoms, 288 k-points, with a search for the band edges over many further k-points): 12 s on 4 vCPUs (Intel Xeon).", "r²SCAN single point with band energies (3 atoms, 288 k-points, bands at 6 k-points): 4 s on 4 vCPUs (Intel Xeon).", "Together these used 12 vCPU-minutes."]}}